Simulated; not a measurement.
{"formula": "LaSc(BO3)2", "space_group": "R-3", "property": "electric field gradients and quadrupole couplings", "method": {"name": "r²SCAN", "program": "dft", "known_error": "In our tests on 74 crystals, 83 quadrupole couplings of various elements lay typically 10% from the measured ones, and within 25% four times in five, though small ones can be far off."}, "notes": ["The gradients are for atoms at rest. Vzz is the tensor's principal value of largest size. A coupling is the size of eQVzz/h, for the isotope's tabulated quadrupole moment Q (Stone, IAEA, INDC(NDS)-0833, 2021).", "The remaining notes are on the crystal's structure and ground state.", "The gap in r²SCAN is typically 20 to 30% too narrow, by our tests."], "caution": "Some of these results are doubtful; see the notes after them.", "structure": {"cell": {"a": 4.978, "c": 16.524}, "sites": [["La", "3a", 0, 0, 0], ["Sc", "3b", 0, 0, 0.5], ["B", "6c", 0, 0, 0.2413], ["O", "18f", 0.0379, 0.4145, 0.9101]], "relaxed_in": "r²SCAN", "starting_structure": "a calculated one, made by putting other elements into a structure from the Materials Project or the Crystallography Open Database and relaxing it with the learned potential PET-OMat"}, "values": {"sites": {"La": {"Vzz_1e21_V_per_m2": -7.0, "asymmetry": 0.0, "isotope": "139La", "quadrupole_coupling_size_MHz": 34.9, "highest_NQR_line_MHz": 7.47}, "Sc": {"Vzz_1e21_V_per_m2": -1.41, "asymmetry": 0.0, "isotope": "45Sc", "quadrupole_coupling_size_MHz": 7.52, "highest_NQR_line_MHz": 1.61}, "B": {"Vzz_1e21_V_per_m2": 2.72, "asymmetry": 0.0, "Vzz_axis": "along c", "isotope": "11B", "quadrupole_coupling_size_MHz": 2.67, "highest_NQR_line_MHz": 1.34}, "O": {"Vzz_1e21_V_per_m2": -5.3, "asymmetry": 0.9, "isotope": "17O", "quadrupole_coupling_size_MHz": 3.28, "highest_NQR_line_MHz": 0.883}}}, "ground_state": {"method": "r²SCAN", "program": "dft", "energy_above_hull_meV_per_atom": 16, "magnetic_order": "none"}, "notes_on_the_results": {"notes": ["By Löwdin's projections, B's p orbital along the axis of Vzz holds 0.53 electrons, and the two across it 0.64 each on average. These counts move charge from anions to cations, so they compare only between sites with like neighbours, and to about 0.03 electron. In our tests an imbalance of under 0.2 electron followed the gradient poorly.", "Where the asymmetry is near 1, Vzz's sign and axis say little."]}, "run_times": {"this_property": ["r²SCAN single point with electric field gradients (10 atoms, 400 k-points): 10 s on 4 vCPUs (AMD EPYC).", "r²SCAN single point (10 atoms, 400 k-points): 11 s on 4 vCPUs (AMD EPYC).", "Together these used 84 vCPU-seconds."]}}